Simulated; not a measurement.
{"property": "core-level binding energies and their shifts (XPS)", "surface": "bare Rh(111)", "species": "NbCl5 (niobium pentachloride), adsorbed whole. Its Nb is bonded to 3 Rh of the surface; 2 of its Cl are each bonded to 1 Rh of the surface; 2 of its Cl are each bonded to 2 Rh of the surface.", "structure_from": "r²SCAN+rVV10 in our DFT code relaxed it, after a search with a learned potential. It's the lowest structure found in which the adsorbate stays whole, but the search also met a lower product of a reaction. In that functional it lies at -4.02 eV from the clean slab and the free adsorbate.", "series": ["Core levels after adsorption of the compounds MCl5 on bare Rh(111), changing the central atom M", "Core levels after adsorption of NbCl5 on the close-packed faces of bare metals, changing the metal"], "slab": "The slab was cut from the bulk crystal, with 4 atomic layers. The lowest 2 are held at the bulk's places. Here its cell has 64 Rh, Nb and 5 Cl in all, on 0.99 nm², which makes 1.01 of the added species per nm².", "definition": "A binding energy is the energy that takes one electron out of that atom's core shell, with the other electrons relaxed and the nuclei held, as in the main line of an X-ray photoelectron spectrum (XPS). It counts from the Fermi level. For a shift from a gas, the clean face's work function is added. A shift is this line less the other, so that a positive one is a higher binding energy. Its initial-state part is the change in the depth of the shell's Kohn–Sham level without a hole, and its final-state part is the rest, which is negative where the hole is better screened. Satellites, multiplets and vibrations are left out.", "method": "Plane-wave PAW DFT in VASP 6.6.1, in r²SCAN, RPBE and PBEsol, all on that one structure, with a cutoff of 450 eV, real-space projectors, Gaussian smearing of 0.15 eV, a Γ-centred 3×3 mesh, and the Coulomb kernel cut off across the vacuum. The PAW files are Rh, Nb_sv and Cl_GW. Each energy is the difference of two self-consistent total energies, with and without the hole (ΔSCF). The hole is spherical and has no spin, and the rest of the core is frozen. The runs have no spin. The electron goes to the Fermi level. Our own classical correction, for a charge and its mirror image with the calculated dipole, takes out the repulsion of the hole's periodic images. Charges are Bader's, from critic2, and count the hole's own. They're only a rough guide to a shift, since a hole makes its atom's basin swell, and the border between two atoms of one element moves easily. So a species' gain of Bader electrons overstates what the hole draws from the slab, most of all where its atom is bonded to the surface. A bond here is a distance within about 0.4 Å of the sum of two covalent radii.", "scale": "The calculation gives only differences, so each functional is made to match one measured line of each element, which no shift depends on: Nb 3d5/2 at 202.3 eV from the Fermi level in niobium (as given by the X-Ray Data Booklet); Cl 2p3/2 at 207.39 eV in HCl gas (as given by Beach, 1985); Rh 3d5/2 at 307.2 eV from the Fermi level in rhodium (as given by the X-Ray Data Booklet).", "known_errors": "Our lab check was on faces of metals, clean and with atoms or small molecules. r²SCAN missed 19 measured shifts of the substrate's own top atoms by 0.07 eV on average, or 20% of their mean size (RPBE by 0.06 eV and PBEsol by 0.06 eV), and by 0.1 at most, and had the right sign in 15 of the 15 of 0.2 eV or more. It missed 34 binding energies by 0.20 eV on average, or 0.05% (RPBE by 0.26 eV and PBEsol by 0.27 eV), and by 0.7 at most. In a change of those from one species or surface to another it missed by 0.29 eV, or 23% of the changes' mean size. That met our own marks. It had no case like this one, with such a species on this sort of substrate, so these values' errors may be larger. A transition metal's own line in a compound is less sure: r²SCAN missed 6 measured shifts of Ti, Cr, Fe and Co between gases by 0.45 eV on average, or 18% (HSE06 by 0.30 eV). The scale of Nb is set in a metallic crystal, and carries over to other materials less well. On such scales r²SCAN's binding energies of gases were off from measurements by -0.1 to +0.1 eV for Sn, -1.2 to -0.3 eV for Ti, -1.1 to -0.3 eV for Cr, +0.3 to +0.4 eV for Fe and +0.2 to +0.9 eV for Co (at most 0.3%), and no other element was tested. A distance between such a line and another element's has that error too, and shifts between like compounds should be surer. On the molecules by which we chose the PAW files, r²SCAN's shifts differed on average from those of all-electron PySCF, whose whole core relaxes, by 0.12 eV for Nb (5%; 2 molecules; 0.08 eV in the final-state part alone) and 0.09 eV for Cl (3%; 7 molecules; 0.03 eV in the final-state part alone). No all-electron calculation has tested the frozen core of Rh. In tests on Al, Cu or Ru, a line moved by 0.02 eV on average and 0.07 at most with the holes twice as far apart, at the same coverage (6 holes, in PBEsol); by 0.01 eV on average and 0.02 at most with a finer k-mesh (6 holes, in PBEsol); by 0.04 eV on average and 0.14 at most with a cutoff of 600 eV and exact projectors (6 holes, in r²SCAN). At the top of a tall species the holes' distance moved one by 0.11 eV. No thicker slab of a metal was tested. No shift of a surface species from a free molecule was checked against measurements, and such a one also has the error of the face's vacuum level. The lines are for this coverage, and include the field of the species in the other cells. In three PBEsol tests outside metals, a quarter of the coverage moved a line by 0.14 to 0.37 eV, or 14 to 27% of the species' change to the vacuum level. A line also depends on its structure: bonds 0.02 Å shorter moved one molecule's Hf 4f by 0.22 eV.", "substrate": {"about": "Its own lines are of a hole in a supercell of 64 atoms of the bulk crystal, at the slab's calculated lattice. The scales' crystals have lattices of their own, so even a pure metal's line can differ a little from the one that sets its scale.", "binding_energy_eV": {"Rh 3d5/2": {"r²SCAN": 307.22, "RPBE": 307.22, "PBEsol": 307.22}}, "clean_face's_work_function_eV": {"r²SCAN": 5.14, "RPBE": 4.97, "PBEsol": 5.29}, "work_function_with_the_species_in_r²SCAN_eV": 5.63}, "lines": [{"line": "Nb 3d5/2", "atom": "Nb1", "which_is": "Nb in NbCl5, bonded to 5 Cl, and to 3 Rh of the surface", "atoms_like_it_with_itself": 1, "bond_lengths_ang": {"Cl": [2.36, 2.41, 2.41, 2.64, 2.65], "surface Rh": [2.41, 2.81, 2.87]}, "height_over_the_clean_face's_outermost_heavy_atom_ang": 2.2, "binding_energy_eV": {"r²SCAN": 204.62, "RPBE": 204.42, "PBEsol": 204.4}, "shifts": [{"from": "free NbCl5's Nb bonded to 5 Cl", "eV": {"r²SCAN": -4.95, "RPBE": -4.78, "PBEsol": -4.45}, "initial-state_part_in_r²SCAN_eV": -1.52, "final-state_part_in_r²SCAN_eV": -3.43}], "in_r²SCAN": {"bader_charge_without_and_with_the_hole_e": [1.96, 1.52], "species'_gain_of_bader_electrons_with_the_hole": 1.24, "correction_for_the_hole's_images_already_included_eV": 0.0}}, {"line": "Cl 2p3/2", "atom": "Cl2", "which_is": "Cl in NbCl5, bonded to Nb, and to 2 Rh of the surface", "atoms_like_it_with_itself": 2, "bond_lengths_ang": {"Nb": [2.65], "surface Rh": [2.46, 2.5]}, "height_over_the_clean_face's_outermost_heavy_atom_ang": 2.1, "binding_energy_eV": {"r²SCAN": 198.6, "RPBE": 198.66, "PBEsol": 198.71}, "shifts": [{"from": "free NbCl5's Cl bonded to Nb (the mean of 5 such atoms, at 205.83 eV in r²SCAN, which lie from 205.43 to 206.10)", "eV": {"r²SCAN": -2.09, "RPBE": -2.1, "PBEsol": -1.84}, "initial-state_part_in_r²SCAN_eV": 0.54, "final-state_part_in_r²SCAN_eV": -2.63}], "in_r²SCAN": {"bader_charge_without_and_with_the_hole_e": [-0.48, -0.03], "species'_gain_of_bader_electrons_with_the_hole": 0.69, "correction_for_the_hole's_images_already_included_eV": 0.0}}, {"line": "Cl 2p3/2", "atom": "Cl3", "which_is": "Cl in NbCl5, bonded to Nb, and to Rh of the surface", "atoms_like_it_with_itself": 2, "bond_lengths_ang": {"Nb": [2.41], "surface Rh": [2.39]}, "height_over_the_clean_face's_outermost_heavy_atom_ang": 2.5, "binding_energy_eV": {"r²SCAN": 198.57, "RPBE": 198.6, "PBEsol": 198.62}, "shifts": [{"from": "free NbCl5's Cl bonded to Nb (the mean of 5 such atoms, at 205.83 eV in r²SCAN, which lie from 205.43 to 206.10)", "eV": {"r²SCAN": -2.13, "RPBE": -2.16, "PBEsol": -1.92}, "initial-state_part_in_r²SCAN_eV": 0.35, "final-state_part_in_r²SCAN_eV": -2.48}], "in_r²SCAN": {"bader_charge_without_and_with_the_hole_e": [-0.48, -0.01], "species'_gain_of_bader_electrons_with_the_hole": 0.73, "correction_for_the_hole's_images_already_included_eV": -0.01}}, {"line": "Cl 2p3/2", "atom": "Cl4", "which_is": "Cl in NbCl5, bonded to Nb", "atoms_like_it_with_itself": 1, "bond_lengths_ang": {"Nb": [2.36]}, "height_over_the_clean_face's_outermost_heavy_atom_ang": 4.5, "doubt": "The hole draws much of an electron from the slab, although it lies over 4 Å above the surface. That state may be weak in a spectrum, whose main line would then lie higher.", "binding_energy_eV": {"r²SCAN": 197.47, "RPBE": 197.55, "PBEsol": 197.57}, "shifts": [{"from": "free NbCl5's Cl bonded to Nb (the mean of 5 such atoms, at 205.83 eV in r²SCAN, which lie from 205.43 to 206.10)", "eV": {"r²SCAN": -3.23, "RPBE": -3.2, "PBEsol": -2.98}, "initial-state_part_in_r²SCAN_eV": -1.3, "final-state_part_in_r²SCAN_eV": -1.93}], "in_r²SCAN": {"bader_charge_without_and_with_the_hole_e": [-0.55, 0.02], "species'_gain_of_bader_electrons_with_the_hole": 0.86, "correction_for_the_hole's_images_already_included_eV": -0.11}}, {"line": "Rh 3d5/2", "atom": "Rh5", "which_is": "surface Rh bonded to 9 Rh, and to Cl and Nb of the species", "atoms_like_it_with_itself": 2, "bond_lengths_ang": {"Rh": "2.65 to 2.81", "species Cl": [2.38], "species Nb": [2.81]}, "height_over_the_clean_face's_outermost_heavy_atom_ang": 0.2, "binding_energy_eV": {"r²SCAN": 307.03, "RPBE": 307.01, "PBEsol": 307.01}, "shifts": [{"from": "the substrate's own line", "eV": {"r²SCAN": -0.19, "RPBE": -0.2, "PBEsol": -0.21}, "initial-state_part_in_r²SCAN_eV": -0.31, "final-state_part_in_r²SCAN_eV": 0.12}], "in_r²SCAN": {"bader_charge_without_and_with_the_hole_e": [-0.01, -0.12], "correction_for_the_hole's_images_already_included_eV": 0.0}}, {"line": "Rh 3d5/2", "atom": "Rh6", "which_is": "surface Rh bonded to 9 Rh, and to Cl of the species", "atoms_like_it_with_itself": 4, "bond_lengths_ang": {"Rh": "2.66 to 2.73", "species Cl": [2.48]}, "height_over_the_clean_face's_outermost_heavy_atom_ang": 0.1, "binding_energy_eV": {"r²SCAN": 306.87, "RPBE": 306.86, "PBEsol": 306.87}, "shifts": [{"from": "the substrate's own line", "eV": {"r²SCAN": -0.35, "RPBE": -0.36, "PBEsol": -0.35}, "initial-state_part_in_r²SCAN_eV": -0.44, "final-state_part_in_r²SCAN_eV": 0.09}], "in_r²SCAN": {"bader_charge_without_and_with_the_hole_e": [0.06, -0.06], "correction_for_the_hole's_images_already_included_eV": 0.0}}, {"line": "Rh 3d5/2", "atom": "Rh7", "which_is": "surface Rh bonded to 9 Rh, and to Nb of the species", "atoms_like_it_with_itself": 1, "bond_lengths_ang": {"Rh": "2.61 to 2.74", "species Nb": [2.41]}, "height_over_the_clean_face's_outermost_heavy_atom_ang": -0.1, "binding_energy_eV": {"r²SCAN": 307.07, "RPBE": 307.05, "PBEsol": 307.02}, "shifts": [{"from": "the substrate's own line", "eV": {"r²SCAN": -0.15, "RPBE": -0.17, "PBEsol": -0.2}, "initial-state_part_in_r²SCAN_eV": -0.42, "final-state_part_in_r²SCAN_eV": 0.27}], "in_r²SCAN": {"bader_charge_without_and_with_the_hole_e": [-0.16, -0.24], "correction_for_the_hole's_images_already_included_eV": 0.0}}], "agreement_of_the_functionals": {"shifts_whose_sign_they_agree_on": 7, "shifts_whose_sign_they_disagree_on": 0, "their_mean_span": "0.19 eV, or 10% of the shifts' mean size"}, "clean_face's_top_atoms'_binding_energies_in_r²SCAN_eV": ["Rh bonded to 9 Rh, 0.0 Å deep: 306.79", "Rh bonded to 12 Rh, 2.2 Å deep: 307.41"], "structure": {"about": "In Å, with z along the outward normal. The atoms with lines are numbered, and the rest of the species and the slab's nearest atoms follow.", "cell_ang": [[10.714, 0.0, 0.0], [-5.357, 9.279, 0.0], [0.0, 0.0, 21.0]], "atoms": ["Nb1 0.00 0.00 0.00", "Cl2 1.87 -1.87 -0.08", "Cl3 1.75 1.62 0.33", "Cl4 -0.01 -0.57 2.29", "Rh5 -1.31 1.46 -2.01", "Rh6 -1.31 -3.22 -2.13", "Rh7 0.05 -0.91 -2.24", "Cl -1.82 -1.91 -0.09", "Cl -1.76 1.62 0.33", "Rh 1.41 1.45 -2.03", "Rh 2.78 -0.90 -2.15", "Rh -2.69 -0.90 -2.15", "Rh 1.40 -3.22 -2.14", "Rh -1.28 -0.11 -4.34", "Rh 1.39 -0.11 -4.34", "Rh 0.05 -2.45 -4.37", "Rh -2.63 3.75 -2.19", "Rh -1.29 -4.73 -4.31", "Rh -2.62 -5.53 -2.20", "Rh -3.99 1.44 -2.20", "Rh 0.05 -5.53 -2.18", "Rh -2.62 -2.43 -4.34", "Rh 0.05 3.77 -2.20", "Rh -4.00 -3.23 -2.20", "Rh 0.05 2.18 -4.28", "Rh -2.62 2.20 -4.34", "Rh -6.62 -3.23 -2.20", "Rh -6.63 1.44 -2.20"]}, "run_times": ["the ground state of a slab in VASP, in PBEsol and then RPBE and then r²SCAN (70 atoms): 1,658 s on 16 vCPUs (AMD EPYC).", "a core hole of a slab in VASP, in PBEsol and then RPBE and then r²SCAN, 7 runs (70 atoms): 1,708 to 3,130 s each on 16 vCPUs (AMD EPYC, Intel Xeon)."]}